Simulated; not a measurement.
{"formula": "KCeSe4", "space_group": "P4/nbm", "property": "a calculation that gave no result", "of": {"calculation": "harmonic phonons", "settings": {"functional": "r2SCAN", "listed": true}}, "method": {"name": "harmonic phonons, for the crystal as relaxed in r²SCAN+rVV10", "program": "dft"}, "notes": ["The remaining notes are on the crystal's structure and ground state.", "r²SCAN leaves the 4f electron of trivalent Ce at the Fermi level, which can make an insulator a metal. A partly filled 4f shell has several states in r²SCAN, and a calculation can end in one that is up to 0.1 eV per atom above the lowest.", "Beside the open 4f shell of trivalent Ce, Eu or Yb, the gap in r²SCAN+rVV10 usually opens at the 4f levels, and was 4 to 8 times too narrow in our tests on five oxides.", "r²SCAN+rVV10 can choose the wrong magnetic order, or give one to a crystal that really has none."], "caution": "Some of these results are doubtful; see the notes after them.", "structure": {"origin_choice": 2, "cell": {"a": 6.372, "c": 8.245}, "sites": [["K", "2a", 0.25, 0.25, 0], ["Ce", "2b", 0.25, 0.25, 0.5], ["Se", "8m", 0.1169, 0.8831, 0.2827]], "relaxed_in": "r²SCAN+rVV10", "starting_structure": "a calculated one from the Materials Project"}, "ground_state": {"method": "r²SCAN+rVV10", "program": "dft", "energy_above_hull_meV_per_atom": 21, "magnetic_order": "antiferromagnetic", "kind_of_order_is_decided_in_this_method": false}, "notes_on_the_results": {"notes": ["The spectrum isn't settled, since in the runs for the forces the crystal didn't keep the energy or the gap with which it relaxed.", "The remaining notes are on the crystal's structure and ground state.", "The magnetic order is undecided, since the lowest states are too close to rank with confidence.", "The gap depends on the order: in r²SCAN+rVV10 and on the same k-points, another state, with a net moment of 1.0 μB per formula unit, has a gap that is 0.16 eV narrower."]}, "run_times": {"this_calculation": ["r²SCAN+rVV10 single point (24 atoms, 128 k-points, spin-polarised): 24 min on 32 vCPUs (Intel Xeon)."]}}